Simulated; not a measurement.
{"property": "core-level binding energies and their shifts (XPS)", "surface": "bare Cu(111)", "species": "W(CO)6 (hexacarbonyltungsten), adsorbed whole. 2 of its C are each bonded to 1 Cu of the surface; 2 of its O are each bonded to 1 Cu of the surface.", "structure_from": "r²SCAN+rVV10 in our DFT code relaxed it, after a search with a learned potential. It's the lowest structure found in which the adsorbate stays whole, but the search also met a lower product of a reaction. In that functional it lies at -0.53 eV from the clean slab and the free adsorbate.", "series": ["Core levels after adsorption of the metal carbonyls on bare Cu(111), changing the metal", "Core levels after adsorption of compounds of W on bare Cu(111), changing the ligands", "Core levels after adsorption of W(CO)6 on the close-packed faces of bare metals, changing the metal", "Core levels after adsorption of W(CO)6 on the metals, nitrides and oxides that meet in selective deposition, changing the surface"], "slab": "The slab was cut from the bulk crystal, with 4 atomic layers. The lowest 2 are held at the bulk's places. Here its cell has 64 Cu, W, 6 C and 6 O in all, on 0.88 nm², which makes 1.14 of the added species per nm².", "definition": "A binding energy is the energy that takes one electron out of that atom's core shell, with the other electrons relaxed and the nuclei held, as in the main line of an X-ray photoelectron spectrum (XPS). It counts from the Fermi level. For a shift from a gas, the clean face's work function is added. A shift is this line less the other, so that a positive one is a higher binding energy. Its initial-state part is the change in the depth of the shell's Kohn–Sham level without a hole, and its final-state part is the rest, which is negative where the hole is better screened. Satellites, multiplets and vibrations are left out.", "method": "Plane-wave PAW DFT in VASP 6.6.1, in r²SCAN, RPBE and PBEsol, all on that one structure, with a cutoff of 450 eV, real-space projectors, Gaussian smearing of 0.15 eV, a shifted 4×4 mesh, and the Coulomb kernel cut off across the vacuum. The PAW files are Cu, W_sv_GW, C and O. Each energy is the difference of two self-consistent total energies, with and without the hole (ΔSCF). The hole is spherical and has no spin, and the rest of the core is frozen. The runs have no spin. The electron goes to the Fermi level. Our own classical correction, for a charge and its mirror image with the calculated dipole, takes out the repulsion of the hole's periodic images. Charges are Bader's, from critic2, and count the hole's own. They're only a rough guide to a shift, since a hole makes its atom's basin swell, and the border between two atoms of one element moves easily. So a species' gain of Bader electrons overstates what the hole draws from the slab, most of all where its atom is bonded to the surface. A bond here is a distance within about 0.4 Å of the sum of two covalent radii.", "scale": "The calculation gives only differences, so each functional is made to match one measured line of each element, which no shift depends on: W 4f7/2 at 31.4 eV from the Fermi level in tungsten (as given by the X-Ray Data Booklet); O 1s at 539.9 eV in H2O gas (as given by Ozaki et al., 2016); C 1s at 290.84 eV in CH4 gas (as given by Wang and Chong, 2025); Cu 2p3/2 at 932.7 eV from the Fermi level in copper (as given by the X-Ray Data Booklet).", "known_errors": "Our lab check was on faces of metals, clean and with atoms or small molecules. r²SCAN missed 19 measured shifts of the substrate's own top atoms by 0.07 eV on average, or 20% of their mean size (RPBE by 0.06 eV and PBEsol by 0.06 eV), and by 0.1 at most, and had the right sign in 15 of the 15 of 0.2 eV or more. It missed 34 binding energies by 0.20 eV on average, or 0.05% (RPBE by 0.26 eV and PBEsol by 0.27 eV), and by 0.7 at most. In a change of those from one species or surface to another it missed by 0.29 eV, or 23% of the changes' mean size. That met our own marks. It had no case like this one, with such a species on this sort of substrate, so these values' errors may be larger. A transition metal's own line in a compound is less sure: r²SCAN missed 6 measured shifts of Ti, Cr, Fe and Co between gases by 0.45 eV on average, or 18% (HSE06 by 0.30 eV). The scale of W is set in a metallic crystal, and carries over to other materials less well. On such scales r²SCAN's binding energies of gases were off from measurements by -0.1 to +0.1 eV for Sn, -1.2 to -0.3 eV for Ti, -1.1 to -0.3 eV for Cr, +0.3 to +0.4 eV for Fe and +0.2 to +0.9 eV for Co (at most 0.3%), and no other element was tested. A distance between such a line and another element's has that error too, and shifts between like compounds should be surer. On the molecules by which we chose the PAW files, r²SCAN's shifts differed on average from those of all-electron PySCF, whose whole core relaxes, by 0.07 eV for W (1%; 4 molecules; 0.03 eV in the final-state part alone), 0.03 eV for O (2%; 8 molecules; 0.05 eV in the final-state part alone), 0.05 eV for C (1%; 10 molecules; 0.03 eV in the final-state part alone) and 0.09 eV for Cu (16%; 3 molecules; 0.10 eV in the final-state part alone). In tests on Al, Cu or Ru, a line moved by 0.02 eV on average and 0.07 at most with the holes twice as far apart, at the same coverage (6 holes, in PBEsol); by 0.01 eV on average and 0.02 at most with a finer k-mesh (6 holes, in PBEsol); by 0.04 eV on average and 0.14 at most with a cutoff of 600 eV and exact projectors (6 holes, in r²SCAN). At the top of a tall species the holes' distance moved one by 0.11 eV. No thicker slab of a metal was tested. No shift of a surface species from a free molecule was checked against measurements, and such a one also has the error of the face's vacuum level. The lines are for this coverage, and include the field of the species in the other cells. In three PBEsol tests outside metals, a quarter of the coverage moved a line by 0.14 to 0.37 eV, or 14 to 27% of the species' change to the vacuum level. A line also depends on its structure: bonds 0.02 Å shorter moved one molecule's Hf 4f by 0.22 eV.", "substrate": {"about": "Its own lines are of a hole in a supercell of 64 atoms of the bulk crystal, at the slab's calculated lattice. The scales' crystals have lattices of their own, so even a pure metal's line can differ a little from the one that sets its scale.", "binding_energy_eV": {"Cu 2p3/2": {"r²SCAN": 932.8, "RPBE": 932.81, "PBEsol": 932.81}}, "clean_face's_work_function_eV": {"r²SCAN": 4.85, "RPBE": 4.61, "PBEsol": 4.92}, "work_function_with_the_species_in_r²SCAN_eV": 4.77}, "lines": [{"line": "W 4f7/2", "atom": "W1", "which_is": "W in W(CO)6, bonded to 6 C", "atoms_like_it_with_itself": 1, "bond_lengths_ang": {"C": [2.0, 2.0, 2.06, 2.06, 2.21, 2.21]}, "height_over_the_clean_face's_outermost_heavy_atom_ang": 2.7, "binding_energy_eV": {"r²SCAN": 31.94, "RPBE": 31.92, "PBEsol": 31.87}, "in_r²SCAN": {"bader_charge_without_and_with_the_hole_e": [1.53, 1.24], "species'_gain_of_bader_electrons_with_the_hole": 0.89, "correction_for_the_hole's_images_already_included_eV": -0.02}}, {"line": "O 1s", "atom": "O2", "which_is": "O in W(CO)6, bonded to C, and to Cu of the surface", "atoms_like_it_with_itself": 2, "bond_lengths_ang": {"C": [1.18], "surface Cu": [2.38]}, "height_over_the_clean_face's_outermost_heavy_atom_ang": 2.3, "binding_energy_eV": {"r²SCAN": 531.75, "RPBE": 531.7, "PBEsol": 531.82}, "in_r²SCAN": {"bader_charge_without_and_with_the_hole_e": [-1.16, -0.77], "species'_gain_of_bader_electrons_with_the_hole": 0.93, "correction_for_the_hole's_images_already_included_eV": 0.0}}, {"line": "C 1s", "atom": "C3", "which_is": "C in W(CO)6, bonded to O and W, and to Cu of the surface", "atoms_like_it_with_itself": 2, "bond_lengths_ang": {"O": [1.18], "W": [2.21], "surface Cu": [1.97]}, "height_over_the_clean_face's_outermost_heavy_atom_ang": 1.9, "binding_energy_eV": {"r²SCAN": 285.91, "RPBE": 285.8, "PBEsol": 286.04}, "in_r²SCAN": {"bader_charge_without_and_with_the_hole_e": [0.68, -0.03], "species'_gain_of_bader_electrons_with_the_hole": 1.1, "correction_for_the_hole's_images_already_included_eV": 0.0}}, {"line": "O 1s", "atom": "O4", "which_is": "O in W(CO)6, bonded to C", "atoms_like_it_with_itself": 4, "bond_lengths_ang": {"C": [1.14]}, "height_over_the_clean_face's_outermost_heavy_atom_ang": 5.2, "doubt": "The hole draws much of an electron from the slab, although it lies over 4 Å above the surface. That state may be weak in a spectrum, whose main line would then lie higher.", "binding_energy_eV": {"r²SCAN": 532.95, "RPBE": 532.85, "PBEsol": 532.93}, "in_r²SCAN": {"bader_charge_without_and_with_the_hole_e": [-1.12, -0.72], "species'_gain_of_bader_electrons_with_the_hole": 0.87, "range_of_the_like_atoms'_initial-state_shifts_from_this_one_eV": [-0.01, 0.06], "correction_for_the_hole's_images_already_included_eV": -0.04}}, {"line": "C 1s", "atom": "C5", "which_is": "C in W(CO)6, bonded to O and W", "atoms_like_it_with_itself": 4, "bond_lengths_ang": {"O": [1.14], "W": [2.06]}, "height_over_the_clean_face's_outermost_heavy_atom_ang": 2.9, "binding_energy_eV": {"r²SCAN": 286.31, "RPBE": 286.1, "PBEsol": 286.32}, "in_r²SCAN": {"bader_charge_without_and_with_the_hole_e": [0.85, 0.18], "species'_gain_of_bader_electrons_with_the_hole": 0.99, "range_of_the_like_atoms'_initial-state_shifts_from_this_one_eV": [0.0, 0.07], "correction_for_the_hole's_images_already_included_eV": 0.0}}, {"line": "Cu 2p3/2", "atom": "Cu6", "which_is": "surface Cu bonded to 9 Cu, and to C of the species", "atoms_like_it_with_itself": 2, "bond_lengths_ang": {"Cu": "2.53 to 2.59", "species C": [1.97]}, "height_over_the_clean_face's_outermost_heavy_atom_ang": 0.1, "binding_energy_eV": {"r²SCAN": 933.39, "RPBE": 933.37, "PBEsol": 933.38}, "shifts": [{"from": "the substrate's own line", "eV": {"r²SCAN": 0.59, "RPBE": 0.56, "PBEsol": 0.57}, "initial-state_part_in_r²SCAN_eV": 0.81, "final-state_part_in_r²SCAN_eV": -0.22}], "in_r²SCAN": {"bader_charge_without_and_with_the_hole_e": [0.03, 0.5], "correction_for_the_hole's_images_already_included_eV": 0.0}}, {"line": "Cu 2p3/2", "atom": "Cu7", "which_is": "surface Cu bonded to 9 Cu, and to O of the species", "atoms_like_it_with_itself": 2, "bond_lengths_ang": {"Cu": "2.48 to 2.56", "species O": [2.38]}, "height_over_the_clean_face's_outermost_heavy_atom_ang": 0.0, "binding_energy_eV": {"r²SCAN": 932.63, "RPBE": 932.62, "PBEsol": 932.63}, "shifts": [{"from": "the substrate's own line", "eV": {"r²SCAN": -0.18, "RPBE": -0.19, "PBEsol": -0.19}, "initial-state_part_in_r²SCAN_eV": -0.27, "final-state_part_in_r²SCAN_eV": 0.09}], "in_r²SCAN": {"bader_charge_without_and_with_the_hole_e": [0.1, 0.6], "correction_for_the_hole's_images_already_included_eV": 0.0}}], "agreement_of_the_functionals": {"shifts_whose_sign_they_agree_on": 2, "shifts_whose_sign_they_disagree_on": 0, "their_mean_span": "0.02 eV, or 4% of the shifts' mean size"}, "clean_face's_top_atoms'_binding_energies_in_r²SCAN_eV": ["Cu bonded to 9 Cu, 0.0 Å deep: 932.48", "Cu bonded to 12 Cu, 2.0 Å deep: 932.77"], "structure": {"about": "In Å, with z along the outward normal. The atoms with lines are numbered, and the rest of the species and the slab's nearest atoms follow.", "cell_ang": [[10.07, 0.0, 0.0], [-5.035, 8.721, 0.0], [0.0, 0.0, 22.0]], "atoms": ["W1 0.00 0.00 0.00", "O2 -1.75 -2.67 -0.45", "C3 -1.13 -1.72 -0.80", "O4 -0.85 -1.77 2.45", "C5 -1.77 1.02 0.21", "Cu6 -0.79 -1.01 -2.61", "Cu7 -2.06 -3.20 -2.74", "O -2.74 1.58 0.46", "C 0.93 1.84 -0.80", "O 1.44 2.85 -0.45", "C 0.71 1.05 1.55", "O 1.10 1.63 2.45", "C -0.55 -1.14 1.55", "C 1.79 -1.03 0.03", "O 2.76 -1.59 0.27", "Cu 0.48 1.18 -2.61", "Cu 1.74 3.38 -2.74", "Cu -3.28 -2.47 -4.78", "Cu -2.03 -4.64 -4.77", "Cu -0.77 -2.45 -4.76", "Cu -4.58 -3.17 -2.77", "Cu 1.74 -1.01 -2.72", "Cu -0.77 -5.37 -2.77", "Cu -2.05 1.18 -2.73", "Cu -3.33 -0.99 -2.78", "Cu 0.50 -3.21 -2.78", "Cu 0.47 -0.27 -4.72", "Cu -2.01 -0.29 -4.75", "Cu -7.04 1.17 -2.78", "Cu -0.81 3.38 -2.78", "Cu -2.04 5.54 -2.76", "Cu -5.81 -1.00 -2.76", "Cu 0.49 4.07 -4.78", "Cu 0.49 -4.64 -4.79"]}, "run_times": ["the ground state of a slab in VASP, in PBEsol and then RPBE and then r²SCAN (77 atoms): 3,916 s on 16 vCPUs (AMD EPYC).", "a core hole of a slab in VASP, in PBEsol and then RPBE and then r²SCAN, 7 runs (77 atoms): 2,538 to 7,651 s each on 16 vCPUs (AMD EPYC, Intel Xeon)."]}